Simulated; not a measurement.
{"material": "amorphous Al₀.₉Hf₀.₁O₁.₃₃N₀.₁₅ on GaN", "family": "amorphous insulators on GaN and silicon carbide", "design": {"channel": "GaN", "host": "Al", "guest": "Hf", "share": 0.1, "nitrogen": 0.1}, "what": "one periodic stack of amorphous Al₀.₉Hf₀.₁O₁.₃₃N₀.₁₅ and GaN(0001), with two interfaces", "formula": "Al46Ga120Hf5H18N128O76", "method": "Quenched from the melt with the learned potential PET-MAD, and partly relaxed in r²SCAN with the channel's inner planes held. The barriers use this stack's line-up, HSE06 edges for the channel, and dielectric-dependent PBE0 edges for the vibrating glass. The channel is two mirrored halves, whose backs are capped with hydrogen and face each other across a gap.", "check_against_measurements": {"summary": "Barriers for holes were compared with 18 photoemission values from three groups, mostly of simple oxides on GaN. A change of insulator within one group's values was 0.63 eV off, against 1.03 eV for predicting no change, but among the metal oxides alone it was hardly better than predicting no change. Barriers for electrons failed the same check (1.6 eV off, no better than no change), and oxynitrides, the interface's own dipole and the other properties are unchecked.", "properties": {"barrier for holes": {"bar": "missed, with an error in a change of 0.63 eV, where 0.5 was allowed and predicting no change gives 1.03", "least_change_taken_as_resolved": "0.65 eV"}}, "failed": {"barrier for electrons": "an error in a change of 1.63 eV, against a bar of 0.50 and 1.60 for predicting no change"}}, "known_limit": "Against 12 measured cases on GaN and SiC, ten of this method's conduction edges were within about 0.8 eV, as often high as low. MgO's was about 3 eV too low, and that of an oxide of Al and Ti 1.5 eV too high. So a change in the barrier for electrons between insulators was no better than predicting none.", "caveats": ["By our own rule, a cell is partly crystallised if its cations' strongest Bragg peak is over half a perfect crystal's. Glassy ones have 0.15 to 0.4 of it, and some lie between.", "The hybrid's gaps of these glasses can miss those of real films by about 2 eV either way. Silica's is 9.9 eV against a measured 8.9 (Afanas'ev and Stesmans, 2000), and MgO's barriers on GaN are 2.3 eV for holes and 0.1 for electrons, against a measured 1.2 and 2.8 (Supardan and colleagues, 2019)."], "against_photoemission": "This very pair wasn't compared. In the check's Al₂O₃ on GaN, the insulator's conduction edge over the channel's valence edge is 0.13 eV above the median of 3 series of measurements (whose values span 0.8 eV), and the barrier for holes is within 0.1 eV of the median of 2 series of measurements (whose values span 0.8 eV). Nitrogen moves the valence edge, and this design may miss by another amount.", "quench_ps": 13.8, "partly_crystallised": false, "strongest_bragg_peak_of_the_cations": 0.207, "barriers_ev": {"electrons": 2.338, "holes": 0.918}, "r2scan_gap_at_one_k_point_ev": 1.165, "largest_force_left_ev_angstrom": 0.107, "structure_from_learned_potential": {"lattice_angstrom": [[9.567, 5.524, 0.0], [-9.567, 5.524, 0.0], [0.0, 0.0, 45.758]], "sites_fractional": [["Ga", 0.0009, 0.5025, 0.6146], ["Ga", 0.1713, 0.8352, 0.6102], ["Ga", 0.0087, 0.0039, 0.6116], ["Ga", 0.1633, 0.3365, 0.6115], ["Ga", 0.3369, 0.6685, 0.6115], ["Ga", 0.3327, 0.1647, 0.6111], ["Ga", 0.4935, 0.4976, 0.6124], ["Ga", 0.6619, 0.8284, 0.6134], ["Ga", 0.5093, 0.0078, 0.6146], ["Ga", 0.669, 0.3402, 0.6123], ["Ga", 0.8352, 0.6736, 0.6118], ["Ga", 0.8361, 0.1687, 0.6153], ["N", 0.1678, 0.6653, 0.5991], ["N", 0.3397, 0.0015, 0.5985], ["N", 0.1698, 0.1727, 0.5984], ["N", 0.332, 0.5025, 0.5979], ["N", 0.5001, 0.8376, 0.599], ["N", 0.4998, 0.3332, 0.5986], ["N", 0.6643, 0.6623, 0.5987], ["N", 0.8342, 0.9986, 0.6012], ["N", 0.6734, 0.1751, 0.5996], ["N", 0.837, 0.506, 0.5996], ["N", 0.0035, 0.8345, 0.5976], ["N", 0.996, 0.3356, 0.5988], ["Ga", 0.1663, 0.6654, 0.5562], ["Ga", 0.3352, 0.0004, 0.556], ["Ga", 0.1673, 0.1677, 0.5558], ["Ga", 0.3333, 0.5003, 0.5557], ["Ga", 0.5, 0.8344, 0.5564], ["Ga", 0.5004, 0.3335, 0.5561], ["Ga", 0.6662, 0.6658, 0.5562], ["Ga", 0.833, 0.0001, 0.5572], ["Ga", 0.6679, 0.1678, 0.5569], ["Ga", 0.8342, 0.5006, 0.5566], ["Ga", 0.0001, 0.8331, 0.5554], ["Ga", 0.9986, 0.3334, 0.5565], ["N", 0.0, 0.5, 0.5424], ["N", 0.1667, 0.8333, 0.5424], ["N", 0.0, 0.0, 0.5424], ["N", 0.1667, 0.3333, 0.5424], ["N", 0.3333, 0.6667, 0.5424], ["N", 0.3333, 0.1667, 0.5424], ["N", 0.5, 0.5, 0.5424], ["N", 0.6667, 0.8333, 0.5424], ["N", 0.5, 0.0, 0.5424], ["N", 0.6667, 0.3333, 0.5424], ["N", 0.8333, 0.6667, 0.5424], ["N", 0.8333, 0.1667, 0.5424], ["Ga", 0.0, 0.5, 0.4997], ["Ga", 0.1667, 0.8333, 0.4997], ["Ga", 0.0, 0.0, 0.4997], ["Ga", 0.1667, 0.3333, 0.4997], ["Ga", 0.3333, 0.6667, 0.4997], ["Ga", 0.3333, 0.1667, 0.4997], ["Ga", 0.5, 0.5, 0.4997], ["Ga", 0.6667, 0.8333, 0.4997], ["Ga", 0.5, 0.0, 0.4997], ["Ga", 0.6667, 0.3333, 0.4997], ["Ga", 0.8333, 0.6667, 0.4997], ["Ga", 0.8333, 0.1667, 0.4997], ["N", 0.1667, 0.6667, 0.4857], ["N", 0.3333, 1.0, 0.4857], ["N", 0.1667, 0.1667, 0.4857], ["N", 0.3333, 0.5, 0.4857], ["N", 0.5, 0.8333, 0.4857], ["N", 0.5, 0.3333, 0.4857], ["N", 0.6667, 0.6667, 0.4857], ["N", 0.8333, 1.0, 0.4857], ["N", 0.6667, 0.1667, 0.4857], ["N", 0.8333, 0.5, 0.4857], ["N", 0.0, 0.8333, 0.4857], ["N", 1.0, 0.3333, 0.4857], ["Ga", 0.1667, 0.6667, 0.4429], ["Ga", 0.3333, 1.0, 0.4429], ["Ga", 0.1667, 0.1667, 0.4429], ["Ga", 0.3333, 0.5, 0.4429], ["Ga", 0.5, 0.8333, 0.4429], ["Ga", 0.5, 0.3333, 0.4429], ["Ga", 0.6667, 0.6667, 0.4429], ["Ga", 0.8333, 1.0, 0.4429], ["Ga", 0.6667, 0.1667, 0.4429], ["Ga", 0.8333, 0.5, 0.4429], ["Ga", 0.0, 0.8333, 0.4429], ["Ga", 1.0, 0.3333, 0.4429], ["N", 0.0, 0.5, 0.4289], ["N", 0.1667, 0.8333, 0.4289], ["N", 0.0, 0.0, 0.4289], ["N", 0.1667, 0.3333, 0.4289], ["N", 0.3333, 0.6667, 0.4289], ["N", 0.3333, 0.1667, 0.4289], ["N", 0.5, 0.5, 0.4289], ["N", 0.6667, 0.8333, 0.4289], ["N", 0.5, 0.0, 0.4289], ["N", 0.6667, 0.3333, 0.4289], ["N", 0.8333, 0.6667, 0.4289], ["N", 0.8333, 0.1667, 0.4289], ["Ga", 0.0, 0.5, 0.3861], ["Ga", 0.1667, 0.8333, 0.3861], ["Ga", 0.0, 0.0, 0.3861], ["Ga", 0.1667, 0.3333, 0.3861], ["Ga", 0.3333, 0.6667, 0.3861], ["Ga", 0.3333, 0.1667, 0.3861], ["Ga", 0.5, 0.5, 0.3861], ["Ga", 0.6667, 0.8333, 0.3861], ["Ga", 0.5, 0.0, 0.3861], ["Ga", 0.6667, 0.3333, 0.3861], ["Ga", 0.8333, 0.6667, 0.3861], ["Ga", 0.8333, 0.1667, 0.3861], ["N", 0.1667, 0.6667, 0.3721], ["N", 0.3333, 1.0, 0.3721], ["N", 0.1667, 0.1667, 0.3721], ["N", 0.3333, 0.5, 0.3721], ["N", 0.5, 0.8333, 0.3721], ["N", 0.5, 0.3333, 0.3721], ["N", 0.6667, 0.6667, 0.3721], ["N", 0.8333, 1.0, 0.3721], ["N", 0.6667, 0.1667, 0.3721], ["N", 0.8333, 0.5, 0.3721], ["N", 0.0, 0.8333, 0.3721], ["N", 1.0, 0.3333, 0.3721], ["H", 0.3333, 1.0, 0.3499], ["H", 0.1667, 0.1667, 0.3499], ["H", 0.3333, 0.5, 0.3499], ["H", 0.5, 0.8333, 0.3499], ["H", 0.6667, 0.6667, 0.3499], ["H", 0.6667, 0.1667, 0.3499], ["H", 0.8333, 0.5, 0.3499], ["H", 0.0, 0.8333, 0.3499], ["H", 1.0, 0.3333, 0.3499], ["Ga", 0.9978, 0.4943, 0.9991], ["Ga", 0.1725, 0.8358, 0.003], ["Ga", 0.0065, 0.004, 0.0027], ["Ga", 0.1594, 0.3298, 0.9979], ["Ga", 0.3351, 0.6718, 0.0017], ["Ga", 0.3366, 0.1731, 0.0016], ["Ga", 0.5015, 0.5065, 0.0034], ["Ga", 0.6698, 0.8384, 0.0004], ["Ga", 0.5022, 0.0074, 0.9968], ["Ga", 0.6644, 0.3358, 0.9987], ["Ga", 0.8379, 0.6672, 0.9988], ["Ga", 0.8301, 0.1682, 0.9996], ["N", 0.1642, 0.6635, 0.014], ["N", 0.3362, 0.0056, 0.0145], ["N", 0.1693, 0.1723, 0.0152], ["N", 0.328, 0.4991, 0.0132], ["N", 0.5037, 0.8399, 0.0143], ["N", 0.5035, 0.34, 0.015], ["N", 0.6737, 0.673, 0.0139], ["N", 0.8366, 0.0032, 0.0132], ["N", 0.6659, 0.1711, 0.0135], ["N", 0.8326, 0.4997, 0.0128], ["N", 0.0017, 0.8329, 0.0145], ["N", 0.9978, 0.3294, 0.0146], ["Ga", 0.1657, 0.6652, 0.057], ["Ga", 0.3349, 0.0013, 0.0569], ["Ga", 0.1675, 0.1684, 0.0572], ["Ga", 0.3313, 0.4989, 0.0566], ["Ga", 0.5009, 0.8352, 0.0567], ["Ga", 0.5011, 0.3338, 0.0573], ["Ga", 0.6688, 0.6683, 0.0569], ["Ga", 0.8336, 0.0009, 0.0567], ["Ga", 0.6661, 0.1671, 0.0561], ["Ga", 0.833, 0.4996, 0.056], ["Ga", 0.9998, 0.8326, 0.0571], ["Ga", 0.9999, 0.3324, 0.0567], ["N", 0.0, 0.5, 0.0707], ["N", 0.1667, 0.8333, 0.0707], ["N", 0.0, 0.0, 0.0707], ["N", 0.1667, 0.3333, 0.0707], ["N", 0.3333, 0.6667, 0.0707], ["N", 0.3333, 0.1667, 0.0707], ["N", 0.5, 0.5, 0.0707], ["N", 0.6667, 0.8333, 0.0707], ["N", 0.5, 0.0, 0.0707], ["N", 0.6667, 0.3333, 0.0707], ["N", 0.8333, 0.6667, 0.0707], ["N", 0.8333, 0.1667, 0.0707], ["Ga", 0.0, 0.5, 0.1135], ["Ga", 0.1667, 0.8333, 0.1135], ["Ga", 0.0, 0.0, 0.1135], ["Ga", 0.1667, 0.3333, 0.1135], ["Ga", 0.3333, 0.6667, 0.1135], ["Ga", 0.3333, 0.1667, 0.1135], ["Ga", 0.5, 0.5, 0.1135], ["Ga", 0.6667, 0.8333, 0.1135], ["Ga", 0.5, 0.0, 0.1135], ["Ga", 0.6667, 0.3333, 0.1135], ["Ga", 0.8333, 0.6667, 0.1135], ["Ga", 0.8333, 0.1667, 0.1135], ["N", 0.1667, 0.6667, 0.1275], ["N", 0.3333, 1.0, 0.1275], ["N", 0.1667, 0.1667, 0.1275], ["N", 0.3333, 0.5, 0.1275], ["N", 0.5, 0.8333, 0.1275], ["N", 0.5, 0.3333, 0.1275], ["N", 0.6667, 0.6667, 0.1275], ["N", 0.8333, 1.0, 0.1275], ["N", 0.6667, 0.1667, 0.1275], ["N", 0.8333, 0.5, 0.1275], ["N", 0.0, 0.8333, 0.1275], ["N", 1.0, 0.3333, 0.1275], ["Ga", 0.1667, 0.6667, 0.1703], ["Ga", 0.3333, 1.0, 0.1703], ["Ga", 0.1667, 0.1667, 0.1703], ["Ga", 0.3333, 0.5, 0.1703], ["Ga", 0.5, 0.8333, 0.1703], ["Ga", 0.5, 0.3333, 0.1703], ["Ga", 0.6667, 0.6667, 0.1703], ["Ga", 0.8333, 1.0, 0.1703], ["Ga", 0.6667, 0.1667, 0.1703], ["Ga", 0.8333, 0.5, 0.1703], ["Ga", 0.0, 0.8333, 0.1703], ["Ga", 1.0, 0.3333, 0.1703], ["N", 0.0, 0.5, 0.1843], ["N", 0.1667, 0.8333, 0.1843], ["N", 0.0, 0.0, 0.1843], ["N", 0.1667, 0.3333, 0.1843], ["N", 0.3333, 0.6667, 0.1843], ["N", 0.3333, 0.1667, 0.1843], ["N", 0.5, 0.5, 0.1843], ["N", 0.6667, 0.8333, 0.1843], ["N", 0.5, 0.0, 0.1843], ["N", 0.6667, 0.3333, 0.1843], ["N", 0.8333, 0.6667, 0.1843], ["N", 0.8333, 0.1667, 0.1843], ["Ga", 0.0, 0.5, 0.227], ["Ga", 0.1667, 0.8333, 0.227], ["Ga", 0.0, 0.0, 0.227], ["Ga", 0.1667, 0.3333, 0.227], ["Ga", 0.3333, 0.6667, 0.227], ["Ga", 0.3333, 0.1667, 0.227], ["Ga", 0.5, 0.5, 0.227], ["Ga", 0.6667, 0.8333, 0.227], ["Ga", 0.5, 0.0, 0.227], ["Ga", 0.6667, 0.3333, 0.227], ["Ga", 0.8333, 0.6667, 0.227], ["Ga", 0.8333, 0.1667, 0.227], ["N", 0.1667, 0.6667, 0.241], ["N", 0.3333, 1.0, 0.241], ["N", 0.1667, 0.1667, 0.241], ["N", 0.3333, 0.5, 0.241], ["N", 0.5, 0.8333, 0.241], ["N", 0.5, 0.3333, 0.241], ["N", 0.6667, 0.6667, 0.241], ["N", 0.8333, 1.0, 0.241], ["N", 0.6667, 0.1667, 0.241], ["N", 0.8333, 0.5, 0.241], ["N", 0.0, 0.8333, 0.241], ["N", 1.0, 0.3333, 0.241], ["H", 0.3333, 1.0, 0.2633], ["H", 0.1667, 0.1667, 0.2633], ["H", 0.3333, 0.5, 0.2633], ["H", 0.5, 0.8333, 0.2633], ["H", 0.6667, 0.6667, 0.2633], ["H", 0.6667, 0.1667, 0.2633], ["H", 0.8333, 0.5, 0.2633], ["H", 0.0, 0.8333, 0.2633], ["H", 1.0, 0.3333, 0.2633], ["O", 0.6063, 0.5717, 0.7446], ["O", 0.7261, 0.571, 0.904], ["Al", 0.495, 0.3769, 0.9455], ["Al", 0.077, 0.3939, 0.8594], ["Hf", 0.3988, 0.961, 0.8418], ["O", 0.0844, 0.1012, 0.7235], ["Hf", 0.6926, 0.0777, 0.6867], ["O", 0.3626, 0.6262, 0.7442], ["Al", 0.4124, 0.6277, 0.8431], ["O", 0.5273, 0.5811, 0.8609], ["O", 0.0018, 0.788, 0.8126], ["Al", 0.8824, 0.6261, 0.9204], ["O", 0.1237, 0.8977, 0.7614], ["O", 0.0567, 0.8792, 0.6964], ["O", 0.8094, 0.55, 0.7062], ["O", 0.3059, 0.0075, 0.7049], ["O", 0.7939, 0.7304, 0.8494], ["N", 0.141, 0.4085, 0.7043], ["O", 0.9881, 0.5542, 0.9108], ["Hf", 0.3162, 0.7125, 0.7804], ["Al", 0.041, 0.8516, 0.9494], ["O", 0.2983, 0.9986, 0.872], ["Al", 0.4609, 0.8069, 0.8951], ["O", 0.6625, 0.8318, 0.9585], ["Al", 0.4053, 0.5027, 0.8902], ["O", 0.8151, 0.3056, 0.6942], ["O", 0.132, 0.6066, 0.757], ["Al", 0.2051, 0.5775, 0.7249], ["O", 0.6404, 0.3944, 0.8576], ["O", 0.4362, 0.5721, 0.6952], ["O", 0.6237, 0.3281, 0.9577], ["O", 0.7697, 0.2596, 0.912], ["Al", 0.177, 0.6806, 0.6671], ["Al", 0.1142, 0.9305, 0.8827], ["O", 0.1176, 0.2825, 0.9575], ["O", 0.056, 0.0048, 0.9634], ["O", 0.5349, 0.1952, 0.9035], ["O", 0.8136, 0.0928, 0.7302], ["N", 0.1739, 0.1031, 0.9079], ["O", 0.4408, 0.7989, 0.8568], ["O", 0.625, 0.3295, 0.7443], ["O", 0.572, 0.0349, 0.6524], ["O", 0.0861, 0.7715, 0.8644], ["O", 0.8524, 0.1999, 0.7967], ["Al", 0.963, 0.5427, 0.7714], ["Al", 0.0043, 0.1614, 0.7986], ["N", 0.4138, 0.3769, 0.9118], ["O", 0.293, 0.7793, 0.9083], ["Al", 0.8316, 0.5286, 0.668], ["O", 0.0124, 0.814, 0.9126], ["O", 0.5149, 0.5331, 0.9626], ["Al", 0.774, 0.3852, 0.7227], ["O", 0.3171, 0.361, 0.7469], ["Al", 0.4771, 0.3178, 0.665], ["Al", 0.923, 0.8606, 0.6722], ["Al", 0.1591, 0.9868, 0.7277], ["O", 0.3389, 0.1284, 0.7536], ["Al", 0.9517, 0.8231, 0.778], ["Al", 0.3375, 0.8444, 0.9457], ["O", 0.242, 0.7258, 0.7031], ["Al", 0.4439, 0.5303, 0.7331], ["O", 0.1391, 0.3565, 0.6507], ["Al", 0.8431, 0.3364, 0.8176], ["O", 0.865, 0.3231, 0.8549], ["O", 0.5262, 0.87, 0.6994], ["O", 0.4038, 0.0902, 0.8077], ["O", 0.6157, 0.7664, 0.6501], ["Al", 0.6105, 0.1763, 0.936], ["Al", 0.1774, 0.1677, 0.945], ["Al", 0.5345, 0.274, 0.8257], ["Al", 0.1464, 0.2818, 0.7319], ["O", 0.2053, 0.8381, 0.6508], ["O", 0.8951, 0.0666, 0.9183], ["Al", 0.0244, 0.1172, 0.8915], ["N", 0.4882, 0.0128, 0.9562], ["O", 0.3802, 0.8946, 0.7553], ["Al", 0.8715, 0.2215, 0.7582], ["Al", 0.1239, 0.6672, 0.8884], ["O", 0.2765, 0.4864, 0.8646], ["Al", 0.2083, 0.9839, 0.6697], ["O", 0.8534, 0.6915, 0.6536], ["O", 0.4139, 0.4251, 0.6497], ["O", 0.7912, 0.1425, 0.959], ["O", 0.0781, 0.2686, 0.8323], ["O", 0.4545, 0.3071, 0.7014], ["Hf", 0.9507, 0.3026, 0.9316], ["Al", 0.7315, 0.9869, 0.9353], ["Al", 0.1839, 0.1842, 0.8365], ["O", 0.5566, 0.1001, 0.714], ["Al", 0.6615, 0.4419, 0.7762], ["O", 0.8878, 0.6892, 0.9588], ["N", 0.8425, 0.6081, 0.7678], ["Al", 0.7806, 0.6524, 0.7351], ["O", 0.8853, 0.3834, 0.7501], ["O", 0.6989, 0.3433, 0.8032], ["N", 0.0451, 0.024, 0.8575], ["O", 0.116, 0.5741, 0.8558], ["O", 0.3598, 0.2531, 0.8469], ["O", 0.9834, 0.5159, 0.8081], ["Al", 0.0801, 0.6901, 0.8295], ["Al", 0.6849, 0.5756, 0.867], ["Al", 0.29, 0.4604, 0.6718], ["O", 0.5763, 0.1462, 0.8482], ["O", 0.8264, 0.9283, 0.6885], ["O", 0.042, 0.25, 0.7629], ["O", 0.8635, 0.1845, 0.6557], ["N", 0.2585, 0.8153, 0.8095], ["O", 0.6045, 0.9476, 0.909], ["Al", 0.3376, 0.2634, 0.7763], ["O", 0.6612, 0.3914, 0.6526], ["Al", 0.698, 0.2745, 0.8758], ["O", 0.3978, 0.6347, 0.8061], ["Al", 0.8921, 0.9883, 0.7234], ["Hf", 0.3754, 0.2074, 0.8888], ["Al", 0.9885, 0.3505, 0.6736], ["Al", 0.4952, 0.7331, 0.6764], ["Al", 0.5035, 0.6767, 0.9478], ["O", 0.0522, 0.2963, 0.8927], ["O", 0.9789, 0.438, 0.9616], ["O", 0.0581, 0.9871, 0.6494], ["O", 0.4609, 0.6593, 0.9108], ["Al", 0.4036, 0.913, 0.716], ["O", 0.1837, 0.8337, 0.9615], ["O", 0.9233, 0.9634, 0.7987], ["Al", 0.2951, 0.9662, 0.7801], ["O", 0.342, 0.2282, 0.9628], ["O", 0.4951, 0.3691, 0.7946], ["O", 0.3469, 0.1462, 0.6516], ["Al", 0.4721, 0.1954, 0.7252], ["O", 0.1864, 0.1758, 0.7978], ["O", 0.3647, 0.7036, 0.9613], ["N", 0.9998, 0.5227, 0.6577], ["O", 0.8668, 0.8372, 0.7426], ["Al", 0.9265, 0.8735, 0.8334], ["O", 0.3199, 0.6463, 0.6547]]}, "structure_after_r2scan": {"lattice_angstrom": [[9.567, 5.524, 0.0], [-9.567, 5.524, 0.0], [0.0, 0.0, 45.758]], "sites_fractional": [["Ga", 0.9982, 0.4994, 0.6148], ["Ga", 0.1695, 0.8329, 0.6105], ["Ga", 0.0064, 0.0014, 0.6121], ["Ga", 0.1615, 0.334, 0.6118], ["Ga", 0.3349, 0.6661, 0.612], ["Ga", 0.3306, 0.162, 0.6115], ["Ga", 0.4915, 0.4952, 0.613], ["Ga", 0.6589, 0.8254, 0.6138], ["Ga", 0.5071, 0.0048, 0.615], ["Ga", 0.6665, 0.3376, 0.6126], ["Ga", 0.8334, 0.6714, 0.6122], ["Ga", 0.8339, 0.1656, 0.6155], ["N", 0.1659, 0.663, 0.5992], ["N", 0.3378, 0.9992, 0.5986], ["N", 0.1679, 0.17, 0.5986], ["N", 0.3304, 0.5004, 0.5981], ["N", 0.498, 0.8349, 0.5991], ["N", 0.4977, 0.331, 0.5987], ["N", 0.6626, 0.66, 0.5989], ["N", 0.832, 0.9956, 0.6013], ["N", 0.6714, 0.1727, 0.5998], ["N", 0.8347, 0.5037, 0.5997], ["N", 0.0018, 0.8324, 0.5978], ["N", 0.9941, 0.3329, 0.5988], ["Ga", 0.1663, 0.6653, 0.5564], ["Ga", 0.3351, 0.0001, 0.5562], ["Ga", 0.167, 0.1675, 0.556], ["Ga", 0.3332, 0.5002, 0.5559], ["Ga", 0.4997, 0.8341, 0.5566], ["Ga", 0.5001, 0.3333, 0.5563], ["Ga", 0.666, 0.6656, 0.5565], ["Ga", 0.8328, 0.9997, 0.5574], ["Ga", 0.6677, 0.1676, 0.5571], ["Ga", 0.834, 0.5005, 0.5568], ["Ga", 0.9999, 0.8329, 0.5557], ["Ga", 0.9984, 0.3333, 0.5567], ["N", 0.0, 0.5, 0.5424], ["N", 0.1667, 0.8333, 0.5424], ["N", 0.0, 0.0, 0.5424], ["N", 0.1667, 0.3333, 0.5424], ["N", 0.3333, 0.6667, 0.5424], ["N", 0.3333, 0.1667, 0.5424], ["N", 0.5, 0.5, 0.5424], ["N", 0.6667, 0.8333, 0.5424], ["N", 0.5, 0.0, 0.5424], ["N", 0.6667, 0.3333, 0.5424], ["N", 0.8333, 0.6667, 0.5424], ["N", 0.8333, 0.1667, 0.5424], ["Ga", 0.0, 0.5, 0.4997], ["Ga", 0.1667, 0.8333, 0.4997], ["Ga", 0.0, 0.0, 0.4997], ["Ga", 0.1667, 0.3333, 0.4997], ["Ga", 0.3333, 0.6667, 0.4997], ["Ga", 0.3333, 0.1667, 0.4997], ["Ga", 0.5, 0.5, 0.4997], ["Ga", 0.6667, 0.8333, 0.4997], ["Ga", 0.5, 0.0, 0.4997], ["Ga", 0.6667, 0.3333, 0.4997], ["Ga", 0.8333, 0.6667, 0.4997], ["Ga", 0.8333, 0.1667, 0.4997], ["N", 0.1667, 0.6667, 0.4857], ["N", 0.3333, 1.0, 0.4857], ["N", 0.1667, 0.1667, 0.4857], ["N", 0.3333, 0.5, 0.4857], ["N", 0.5, 0.8333, 0.4857], ["N", 0.5, 0.3333, 0.4857], ["N", 0.6667, 0.6667, 0.4857], ["N", 0.8333, 1.0, 0.4857], ["N", 0.6667, 0.1667, 0.4857], ["N", 0.8333, 0.5, 0.4857], ["N", 0.0, 0.8333, 0.4857], ["N", 1.0, 0.3333, 0.4857], ["Ga", 0.1667, 0.6667, 0.4429], ["Ga", 0.3333, 1.0, 0.4429], ["Ga", 0.1667, 0.1667, 0.4429], ["Ga", 0.3333, 0.5, 0.4429], ["Ga", 0.5, 0.8333, 0.4429], ["Ga", 0.5, 0.3333, 0.4429], ["Ga", 0.6667, 0.6667, 0.4429], ["Ga", 0.8333, 1.0, 0.4429], ["Ga", 0.6667, 0.1667, 0.4429], ["Ga", 0.8333, 0.5, 0.4429], ["Ga", 0.0, 0.8333, 0.4429], ["Ga", 1.0, 0.3333, 0.4429], ["N", 0.0, 0.5, 0.4289], ["N", 0.1667, 0.8333, 0.4289], ["N", 0.0, 0.0, 0.4289], ["N", 0.1667, 0.3333, 0.4289], ["N", 0.3333, 0.6667, 0.4289], ["N", 0.3333, 0.1667, 0.4289], ["N", 0.5, 0.5, 0.4289], ["N", 0.6667, 0.8333, 0.4289], ["N", 0.5, 0.0, 0.4289], ["N", 0.6667, 0.3333, 0.4289], ["N", 0.8333, 0.6667, 0.4289], ["N", 0.8333, 0.1667, 0.4289], ["Ga", 0.0, 0.5, 0.3861], ["Ga", 0.1667, 0.8333, 0.3861], ["Ga", 0.0, 0.0, 0.3861], ["Ga", 0.1667, 0.3333, 0.3861], ["Ga", 0.3333, 0.6667, 0.3861], ["Ga", 0.3333, 0.1667, 0.3861], ["Ga", 0.5, 0.5, 0.3861], ["Ga", 0.6667, 0.8333, 0.3861], ["Ga", 0.5, 0.0, 0.3861], ["Ga", 0.6667, 0.3333, 0.3861], ["Ga", 0.8333, 0.6667, 0.3861], ["Ga", 0.8333, 0.1667, 0.3861], ["N", 0.1667, 0.6667, 0.3721], ["N", 0.3333, 1.0, 0.3721], ["N", 0.1667, 0.1667, 0.3721], ["N", 0.3333, 0.5, 0.3721], ["N", 0.5, 0.8333, 0.3721], ["N", 0.5, 0.3333, 0.3721], ["N", 0.6667, 0.6667, 0.3721], ["N", 0.8333, 1.0, 0.3721], ["N", 0.6667, 0.1667, 0.3721], ["N", 0.8333, 0.5, 0.3721], ["N", 0.0, 0.8333, 0.3721], ["N", 1.0, 0.3333, 0.3721], ["H", 0.3333, 1.0, 0.3499], ["H", 0.1667, 0.1667, 0.3499], ["H", 0.3333, 0.5, 0.3499], ["H", 0.5, 0.8333, 0.3499], ["H", 0.6667, 0.6667, 0.3499], ["H", 0.6667, 0.1667, 0.3499], ["H", 0.8333, 0.5, 0.3499], ["H", 0.0, 0.8333, 0.3499], ["H", 1.0, 0.3333, 0.3499], ["Ga", 0.9975, 0.493, 0.999], ["Ga", 0.1723, 0.8347, 0.0027], ["Ga", 0.0065, 0.0024, 0.0024], ["Ga", 0.1588, 0.3277, 0.9977], ["Ga", 0.3353, 0.6705, 0.0016], ["Ga", 0.3359, 0.1717, 0.0016], ["Ga", 0.5013, 0.5045, 0.0031], ["Ga", 0.6696, 0.8369, 0.0003], ["Ga", 0.5018, 0.0061, 0.9968], ["Ga", 0.6642, 0.3344, 0.9986], ["Ga", 0.8379, 0.666, 0.9987], ["Ga", 0.8307, 0.1667, 0.9994], ["N", 0.1646, 0.6627, 0.014], ["N", 0.3357, 0.0045, 0.0146], ["N", 0.1689, 0.1709, 0.0152], ["N", 0.3281, 0.4978, 0.0131], ["N", 0.5039, 0.8386, 0.0143], ["N", 0.5033, 0.3385, 0.015], ["N", 0.6734, 0.6715, 0.0139], ["N", 0.8367, 0.0015, 0.0133], ["N", 0.6665, 0.1702, 0.0134], ["N", 0.8324, 0.4987, 0.0129], ["N", 0.0017, 0.8316, 0.0146], ["N", 0.9981, 0.328, 0.0146], ["Ga", 0.1658, 0.6652, 0.0568], ["Ga", 0.3347, 0.0012, 0.0568], ["Ga", 0.1674, 0.1683, 0.0571], ["Ga", 0.3311, 0.4987, 0.0564], ["Ga", 0.5009, 0.8352, 0.0565], ["Ga", 0.5011, 0.3337, 0.0572], ["Ga", 0.6688, 0.6682, 0.0567], ["Ga", 0.8336, 0.0007, 0.0565], ["Ga", 0.6662, 0.167, 0.056], ["Ga", 0.8329, 0.4994, 0.0559], ["Ga", 0.9998, 0.8326, 0.057], ["Ga", 1.0, 0.3322, 0.0565], ["N", 0.0, 0.5, 0.0707], ["N", 0.1667, 0.8333, 0.0707], ["N", 0.0, 0.0, 0.0707], ["N", 0.1667, 0.3333, 0.0707], ["N", 0.3333, 0.6667, 0.0707], ["N", 0.3333, 0.1667, 0.0707], ["N", 0.5, 0.5, 0.0707], ["N", 0.6667, 0.8333, 0.0707], ["N", 0.5, 0.0, 0.0707], ["N", 0.6667, 0.3333, 0.0707], ["N", 0.8333, 0.6667, 0.0707], ["N", 0.8333, 0.1667, 0.0707], ["Ga", 0.0, 0.5, 0.1135], ["Ga", 0.1667, 0.8333, 0.1135], ["Ga", 0.0, 0.0, 0.1135], ["Ga", 0.1667, 0.3333, 0.1135], ["Ga", 0.3333, 0.6667, 0.1135], ["Ga", 0.3333, 0.1667, 0.1135], ["Ga", 0.5, 0.5, 0.1135], ["Ga", 0.6667, 0.8333, 0.1135], ["Ga", 0.5, 0.0, 0.1135], ["Ga", 0.6667, 0.3333, 0.1135], ["Ga", 0.8333, 0.6667, 0.1135], ["Ga", 0.8333, 0.1667, 0.1135], ["N", 0.1667, 0.6667, 0.1275], ["N", 0.3333, 1.0, 0.1275], ["N", 0.1667, 0.1667, 0.1275], ["N", 0.3333, 0.5, 0.1275], ["N", 0.5, 0.8333, 0.1275], ["N", 0.5, 0.3333, 0.1275], ["N", 0.6667, 0.6667, 0.1275], ["N", 0.8333, 1.0, 0.1275], ["N", 0.6667, 0.1667, 0.1275], ["N", 0.8333, 0.5, 0.1275], ["N", 0.0, 0.8333, 0.1275], ["N", 1.0, 0.3333, 0.1275], ["Ga", 0.1667, 0.6667, 0.1703], ["Ga", 0.3333, 1.0, 0.1703], ["Ga", 0.1667, 0.1667, 0.1703], ["Ga", 0.3333, 0.5, 0.1703], ["Ga", 0.5, 0.8333, 0.1703], ["Ga", 0.5, 0.3333, 0.1703], ["Ga", 0.6667, 0.6667, 0.1703], ["Ga", 0.8333, 1.0, 0.1703], ["Ga", 0.6667, 0.1667, 0.1703], ["Ga", 0.8333, 0.5, 0.1703], ["Ga", 0.0, 0.8333, 0.1703], ["Ga", 1.0, 0.3333, 0.1703], ["N", 0.0, 0.5, 0.1843], ["N", 0.1667, 0.8333, 0.1843], ["N", 0.0, 0.0, 0.1843], ["N", 0.1667, 0.3333, 0.1843], ["N", 0.3333, 0.6667, 0.1843], ["N", 0.3333, 0.1667, 0.1843], ["N", 0.5, 0.5, 0.1843], ["N", 0.6667, 0.8333, 0.1843], ["N", 0.5, 0.0, 0.1843], ["N", 0.6667, 0.3333, 0.1843], ["N", 0.8333, 0.6667, 0.1843], ["N", 0.8333, 0.1667, 0.1843], ["Ga", 0.0, 0.5, 0.227], ["Ga", 0.1667, 0.8333, 0.227], ["Ga", 0.0, 0.0, 0.227], ["Ga", 0.1667, 0.3333, 0.227], ["Ga", 0.3333, 0.6667, 0.227], ["Ga", 0.3333, 0.1667, 0.227], ["Ga", 0.5, 0.5, 0.227], ["Ga", 0.6667, 0.8333, 0.227], ["Ga", 0.5, 0.0, 0.227], ["Ga", 0.6667, 0.3333, 0.227], ["Ga", 0.8333, 0.6667, 0.227], ["Ga", 0.8333, 0.1667, 0.227], ["N", 0.1667, 0.6667, 0.241], ["N", 0.3333, 1.0, 0.241], ["N", 0.1667, 0.1667, 0.241], ["N", 0.3333, 0.5, 0.241], ["N", 0.5, 0.8333, 0.241], ["N", 0.5, 0.3333, 0.241], ["N", 0.6667, 0.6667, 0.241], ["N", 0.8333, 1.0, 0.241], ["N", 0.6667, 0.1667, 0.241], ["N", 0.8333, 0.5, 0.241], ["N", 0.0, 0.8333, 0.241], ["N", 1.0, 0.3333, 0.241], ["H", 0.3333, 1.0, 0.2633], ["H", 0.1667, 0.1667, 0.2633], ["H", 0.3333, 0.5, 0.2633], ["H", 0.5, 0.8333, 0.2633], ["H", 0.6667, 0.6667, 0.2633], ["H", 0.6667, 0.1667, 0.2633], ["H", 0.8333, 0.5, 0.2633], ["H", 0.0, 0.8333, 0.2633], ["H", 1.0, 0.3333, 0.2633], ["O", 0.5972, 0.561, 0.7446], ["O", 0.721, 0.5621, 0.9051], ["Al", 0.4932, 0.3732, 0.9449], ["Al", 0.0734, 0.386, 0.8592], ["Hf", 0.3924, 0.9516, 0.8416], ["O", 0.0759, 0.0927, 0.7241], ["Hf", 0.6881, 0.0695, 0.6872], ["O", 0.3556, 0.6182, 0.744], ["Al", 0.4086, 0.6195, 0.843], ["O", 0.5241, 0.5745, 0.8611], ["O", 0.9924, 0.7762, 0.8128], ["Al", 0.8801, 0.6197, 0.9206], ["O", 0.1155, 0.8889, 0.7616], ["O", 0.0518, 0.874, 0.6968], ["O", 0.803, 0.5407, 0.7065], ["O", 0.3004, 0.0004, 0.705], ["O", 0.7924, 0.7245, 0.8515], ["N", 0.1337, 0.4009, 0.7046], ["O", 0.9845, 0.5456, 0.9109], ["Hf", 0.3114, 0.705, 0.7805], ["Al", 0.0417, 0.8499, 0.9488], ["O", 0.2949, 0.9912, 0.8722], ["Al", 0.4568, 0.7985, 0.8948], ["O", 0.6614, 0.8279, 0.9586], ["Al", 0.4004, 0.4951, 0.89], ["O", 0.81, 0.2968, 0.6947], ["O", 0.1242, 0.5973, 0.7575], ["Al", 0.1974, 0.5702, 0.7254], ["O", 0.6347, 0.3874, 0.8579], ["O", 0.4294, 0.5643, 0.6953], ["O", 0.6219, 0.3249, 0.9579], ["O", 0.7643, 0.2505, 0.9123], ["Al", 0.1722, 0.6755, 0.6674], ["Al", 0.1108, 0.923, 0.8825], ["O", 0.1155, 0.2788, 0.9575], ["O", 0.0579, 0.0029, 0.9635], ["O", 0.5311, 0.1917, 0.904], ["O", 0.8033, 0.0811, 0.7311], ["N", 0.1702, 0.0938, 0.908], ["O", 0.4366, 0.7908, 0.8566], ["O", 0.6172, 0.3193, 0.7443], ["O", 0.5664, 0.027, 0.6528], ["O", 0.083, 0.764, 0.8643], ["O", 0.8428, 0.1885, 0.7973], ["Al", 0.9553, 0.5329, 0.7718], ["Al", 0.9956, 0.1503, 0.7989], ["N", 0.4038, 0.3671, 0.912], ["O", 0.2892, 0.7714, 0.9083], ["Al", 0.8271, 0.5242, 0.6685], ["O", 0.01, 0.8054, 0.9124], ["O", 0.5139, 0.5295, 0.9625], ["Al", 0.7673, 0.3754, 0.723], ["O", 0.3079, 0.3524, 0.7471], ["Al", 0.4729, 0.3125, 0.6653], ["Al", 0.9188, 0.8568, 0.6727], ["Al", 0.1543, 0.9812, 0.7283], ["O", 0.3299, 0.1193, 0.7533], ["Al", 0.943, 0.8113, 0.7782], ["Al", 0.337, 0.8413, 0.9453], ["O", 0.2352, 0.7185, 0.7034], ["Al", 0.4354, 0.5212, 0.7332], ["O", 0.1347, 0.3513, 0.6508], ["Al", 0.8343, 0.3262, 0.818], ["O", 0.8571, 0.3141, 0.8553], ["O", 0.5202, 0.8618, 0.6999], ["O", 0.3959, 0.0807, 0.8077], ["O", 0.6089, 0.7599, 0.6502], ["Al", 0.6064, 0.1722, 0.9362], ["Al", 0.1785, 0.1666, 0.9443], ["Al", 0.5267, 0.2648, 0.8256], ["Al", 0.137, 0.2732, 0.7323], ["O", 0.1997, 0.8328, 0.6511], ["O", 0.8907, 0.0551, 0.9177], ["Al", 0.0206, 0.1083, 0.8913], ["N", 0.4861, 0.0101, 0.9564], ["O", 0.3741, 0.8875, 0.7555], ["Al", 0.8616, 0.2106, 0.759], ["Al", 0.1201, 0.6594, 0.8882], ["O", 0.2724, 0.479, 0.8645], ["Al", 0.2034, 0.9787, 0.6701], ["O", 0.8496, 0.6878, 0.654], ["O", 0.4097, 0.4195, 0.6499], ["O", 0.7936, 0.1376, 0.9591], ["O", 0.0721, 0.2602, 0.8322], ["O", 0.4473, 0.2994, 0.7016], ["Hf", 0.9486, 0.3006, 0.9312], ["Al", 0.73, 0.982, 0.935], ["Al", 0.1779, 0.1753, 0.8363], ["O", 0.5506, 0.0922, 0.7139], ["Al", 0.653, 0.4311, 0.7762], ["O", 0.8887, 0.6873, 0.959], ["N", 0.8337, 0.5974, 0.7681], ["Al", 0.7713, 0.6418, 0.7355], ["O", 0.8768, 0.3729, 0.7507], ["O", 0.6904, 0.3329, 0.8034], ["N", 0.0413, 0.0162, 0.8574], ["O", 0.1097, 0.5645, 0.856], ["O", 0.3541, 0.2464, 0.8466], ["O", 0.9742, 0.5051, 0.8085], ["Al", 0.073, 0.6798, 0.8296], ["Al", 0.6807, 0.5677, 0.868], ["Al", 0.2839, 0.452, 0.6723], ["O", 0.568, 0.1379, 0.8486], ["O", 0.8203, 0.9229, 0.6888], ["O", 0.0323, 0.2397, 0.7633], ["O", 0.8594, 0.179, 0.6558], ["N", 0.2507, 0.8062, 0.8094], ["O", 0.5978, 0.9383, 0.9097], ["Al", 0.3292, 0.2539, 0.7762], ["O", 0.6574, 0.3872, 0.6528], ["Al", 0.6921, 0.2669, 0.8759], ["O", 0.3922, 0.6262, 0.8061], ["Al", 0.8836, 0.9787, 0.7241], ["Hf", 0.3714, 0.2008, 0.8883], ["Al", 0.9831, 0.3442, 0.674], ["Al", 0.4889, 0.7256, 0.6767], ["Al", 0.5031, 0.673, 0.9474], ["O", 0.0485, 0.289, 0.8927], ["O", 0.9751, 0.4341, 0.9618], ["O", 0.0538, 0.9834, 0.6499], ["O", 0.4569, 0.6515, 0.9107], ["Al", 0.3978, 0.9052, 0.7163], ["O", 0.1835, 0.8311, 0.9614], ["O", 0.9147, 0.9525, 0.7991], ["Al", 0.2871, 0.9561, 0.7803], ["O", 0.3414, 0.2264, 0.963], ["O", 0.4868, 0.3594, 0.7944], ["O", 0.3428, 0.1409, 0.6519], ["Al", 0.4645, 0.1862, 0.7251], ["O", 0.1786, 0.166, 0.7976], ["O", 0.3655, 0.7016, 0.9613], ["N", 0.9947, 0.5176, 0.658], ["O", 0.8569, 0.8266, 0.7428], ["Al", 0.9208, 0.8647, 0.8337], ["O", 0.3148, 0.6415, 0.6549]]}, "definitions": "The barrier for holes is the channel's valence edge less the insulator's, and that for electrons is the insulator's conduction edge less the channel's. By our own rule, the glass's valence edge passes over one filled level for every 20 anions, which in oxides usually puts it 0.2 to 0.7 eV under the highest, and with nitrogen can put it further. Its conduction edge passes over up to as many empty levels that are spread over fewer than ten atoms.", "run_times": ["r²SCAN and HSE06 on the channel's crystal (4 atoms): 11 s on 16 vCPUs (Intel Xeon).", "melt, quench and vibrations of the glass with PET-MAD, 6 runs (124 atoms): 1,663 to 3,257 s each on 4 vCPUs (AMD EPYC, Intel Xeon).", "r²SCAN relaxation of the glass in the DFT code, 6 runs (124 atoms): 115 to 425 s each on 16 vCPUs (AMD EPYC, Intel Xeon).", "levels of the glass in the DFT code, once with HSE06 and twice with dielectric-dependent PBE0, 6 runs (124 atoms): 215 to 1,347 s each on 16 vCPUs (AMD EPYC, Intel Xeon).", "melt and quench of the insulator on the channel with PET-MAD, 10 runs (303 atoms): 1,576 to 2,410 s each on 16 vCPUs (AMD EPYC).", "r²SCAN relaxation of the stack in the DFT code, 10 runs (393 atoms): 357 to 1,080 s each on 16 vCPUs (AMD EPYC, Intel Xeon)."]}